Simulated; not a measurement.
{"formula": "Zn2MoO4(TeO3)", "space_group": "P2_1", "property": "Seebeck coefficient against doping and temperature", "of": {"carriers": "holes"}, "method": {"name": "Boltzmann equation at a constant relaxation time, on r²SCAN's bands with spin–orbit coupling", "program": "The DFT code and BoltzTraP2 26.3.1", "known_error": "In our only tests with gaps over 1 eV in r²SCAN, on three oxides and TiCoSb, whose gaps reach 2.2 eV, it fell short of all 14 measured coefficients, typically by a third. Our checks add no k-points between the lines that a note describes, so a value can occasionally be off by several times what they show, above all where many bands cross near an edge, as in a supercell."}, "notes": ["Each mass is that of one parabolic band with as many holes and the same conductivity or Seebeck coefficient.", "The values without an axis are for grains of all orientations side by side. In so low a symmetry the axes are the conductivity's principal ones, which are found anew at each doping and temperature.", "While one sign of carrier conducts, the coefficient depends on how the relaxation time changes with energy, and not on its length. The second set of values has scattering in proportion to the density of states, which in doped crystals missed measurements by more, nearly always falling short, and sometimes had the wrong sign.", "Doping only moves the Fermi level in the static crystal's bands, which is crude at 10²¹ per cm³. Phonon drag and polarons are left out, and whether the crystal can be so doped or so heated isn't calculated.", "The remaining notes are on the crystal's structure and ground state.", "In a wide-gap oxide of Ti, V, Nb, Ta, Mo or W, the gap in r²SCAN is typically 0 to 15% below the measured edge of absorption, by our tests."], "caution": "Some of these results are doubtful; see the notes after them.", "values": {"net_doping_per_cm3": [1e+18, 1e+19, 1e+20, 1e+21], "seebeck_coefficient_microvolt_per_K": {"300 K": [768, 570, 373, 185], "600 K": [829, 631, 432, 234], "900 K": [859, 660, 462, 263]}, "seebeck_coefficient_with_scattering_by_density_of_states_microvolt_per_K": {"300 K": [680, 482, 287, 119], "600 K": [798, 600, 402, 213], "900 K": [848, 649, 451, 256]}, "seebeck_coefficient_by_axis_microvolt_per_K": {"best conducting": {"300 K": [759, 561, 363, 171], "600 K": [816, 618, 420, 221], "900 K": [868, 670, 472, 273]}, "second": {"300 K": [777, 578, 383, 199], "600 K": [837, 638, 440, 241], "900 K": [845, 647, 448, 249]}, "third": {"300 K": [772, 573, 376, 189], "600 K": [838, 639, 441, 243], "900 K": [864, 666, 467, 268]}}, "conductivity_over_relaxation_time_1e18_per_ohm_m_s": {"300 K": [0.0035, 0.035, 0.34, 3.0], "600 K": [0.0021, 0.021, 0.21, 2.0], "900 K": [0.0016, 0.016, 0.16, 1.5]}, "conductivity_over_relaxation_time_by_axis_1e18_per_ohm_m_s": {"best conducting": {"300 K": [0.0044, 0.044, 0.43, 3.7], "600 K": [0.0024, 0.024, 0.24, 2.2], "900 K": [0.0018, 0.018, 0.18, 1.7]}, "second": {"300 K": [0.0035, 0.035, 0.34, 3.1], "600 K": [0.0023, 0.023, 0.23, 2.2], "900 K": [0.0017, 0.017, 0.17, 1.6]}, "third": {"300 K": [0.0025, 0.025, 0.25, 2.2], "600 K": [0.0016, 0.016, 0.16, 1.5], "900 K": [0.0013, 0.013, 0.12, 1.2]}}, "fermi_level_below_the_valence_band_top_eV": {"300 K": [-0.17, -0.11, -0.05, 0.02], "600 K": [-0.4, -0.28, -0.16, -0.04], "900 K": [-0.65, -0.47, -0.29, -0.1]}, "conductivity_mass_in_electron_masses": {"300 K": [8.1, 8.1, 8.3, 9.4], "600 K": [13, 13, 13, 14], "900 K": [18, 18, 18, 19]}, "seebeck_mass_in_electron_masses": {"300 K": [8.4, 8.4, 8.4, 8.4], "600 K": [6.7, 6.7, 6.7, 6.4], "900 K": [5.6, 5.6, 5.6, 5.4]}, "highest_power_factor_over_relaxation_time_1e10_W_per_m_K2_s": {"300 K": 10, "600 K": 11, "900 K": 11}, "doping_at_that_power_factor_per_cm3": {"300 K": 1e+21, "600 K": 1e+21, "900 K": 1e+21}, "seebeck_coefficient_at_that_power_factor_microvolt_per_K": {"300 K": 185, "600 K": 234, "900 K": 263}, "gap_of_these_bands_eV": 3.81}, "structure": {"cell": {"a": 5.163, "b": 8.43, "c": 7.267, "beta": 99.53}, "sites": [["Zn", "2a", 0.0233, 0, 0.2616], ["Zn", "2a", 0.4476, 0.176, 0.9859], ["Mo", "2a", 0.4227, 0.67, 0.4832], ["Te", "2a", 0.0141, 0.8886, 0.8574], ["O", "2a", 0.1882, 0.346, 0.954], ["O", "2a", 0.2057, 0.6972, 0.8689], ["O", "2a", 0.2212, 0.5204, 0.5522], ["O", "2a", 0.2454, 0.8484, 0.4473], ["O", "2a", 0.2522, 0.9891, 0.0487], ["O", "2a", 0.2872, 0.1935, 0.3453], ["O", "2a", 0.4966, 0.1096, 0.7337]], "relaxed_in": "r²SCAN", "starting_structure": "a measured one from the Crystallography Open Database"}, "ground_state": {"method": "r²SCAN", "program": "dft", "energy_above_hull_meV_per_atom": 0, "magnetic_order": "none"}, "notes_on_the_results": {"notes": ["The holes are so heavy that they may hop rather than move in bands, which the calculation assumes.", "The bands have a gap of 3.81 eV, against a gap of 3.82 eV without spin–orbit coupling.", "Within 0.3 eV of their top, the valence bands have maxima at a point near k = (0.01, 0.35, 0) (2 valleys, in one spin–orbit branch), at the zone-boundary point k = (0, 0.5, 0) (one valley, in one spin–orbit branch, 0.01 eV lower), at the zone-boundary point k = (0, 0.5, 0) (one valley, 0.03 eV lower), at a point near k = (0, 0.25, 0) (2 valleys, in one spin–orbit branch, 0.17 eV lower) and further off at other points. Here k is in the reciprocal axes of the conventional cell. Valleys with a barrier of under 15 meV between them count as one. Where the coupling parts the spins, a valley that is named for a point may lie beside it. Where two bands cross, the interpolation can make the crossing look like a valley.", "The sums count the calculated bands' states within 1.2 eV of the band edges, with BoltzTraP2's limit on the Fermi function's argument (fd._FD_XMAX) set to 60. For the second set, our script finds the mean squared velocity at each energy in bins of 0.005 meV, on up to eight randomly shifted k-meshes.", "BoltzTraP2 interpolated the bands from 266 k-points that symmetry leaves distinct, and misses further points near the edges by about 1 meV. The crystal's lattice planes lie up to 8.4 Å apart, so each k-point near a band edge was put on a line of 12 across the zone, at right angles to those planes. As a check, the sums were repeated with lines of half as many, and with a Fourier series that is smoother from one line to the next, each time with other random shifts. That changes the given tables of Seebeck coefficients and conductivities by 5% or less, with a coefficient's size taken as at least 86 μV/K and at most 500.", "The highest power factor is sought among the dopings of 10¹⁷ to 10²¹ per cm³ that give the coefficient the carriers' own sign, and leave the Fermi level within 0.5 eV of the gap. At 300, 600 and 900 K it is still rising at one of those limits."]}, "run_times": {"this_property": ["r²SCAN+SOC single point with band energies, 2 runs (22 atoms, 36 k-points): 49 s (bands at 42 k-points) and 49 s (bands at 53 k-points) on 16 vCPUs (AMD EPYC).", "r²SCAN+SOC single point with band energies (22 atoms, 36 k-points, bands at 201 k-points): 4.1 min on 16 vCPUs (Intel Xeon).", "BoltzTraP2, band interpolation and Boltzmann transport, 3 runs (22 atoms, 40 bands): from 35 s to 36 s (both of those: 266 irreducible k-points) on 4 vCPUs (Intel Xeon), summing to 1.8 min.", "BoltzTraP2, band interpolation and search for valleys (22 atoms, 40 bands, 71 irreducible k-points): 3 s on 4 vCPUs (AMD EPYC).", "Together these used 99 vCPU-minutes."]}}